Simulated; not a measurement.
{"formula": "Ba3GeO5", "space_group": "I4/mcm", "property": "vacancy", "of": {"defect": "Ge vacancy", "charge": 0}, "method": {"name": "r²SCAN supercell, relaxed in a fixed cell", "program": "dft", "known_error": "In 25 pure metals the vacancy's energy was 0.3 eV from the measured one on average and up to 1.1 eV off, and five vacancies other than O's in compounds with a gap were 0.2 to 1.1 eV too low; no alloy or metallic compound was checked, and of magnetic compounds only two oxides, whose O vacancies were 0.3 and 0.9 eV too high."}, "notes": ["It is in a supercell of 72 atoms that repeats every 10.4 Å.", "In the compound the chemical potential of Ge is at most its element's, and wherever it is lower, the vacancy costs less by as much.", "Only the neutral defect was calculated, though in a crystal with a gap a charged one may cost less.", "The remaining notes are on the crystal's structure and ground state.", "The gap in r²SCAN is typically 20 to 30% too narrow, by our tests."], "caution": "Some of these results are doubtful; see the notes after them.", "values": {"formation_energy_with_its_atom_put_in_its_element_eV": 9.27, "element_as": "Ge (space group Fd-3m)", "change_of_net_moment_muB": 0.0}, "structure": {"cell": {"a": 7.319, "c": 11.636}, "sites": [["Ba", "4a", 0, 0, 0.25], ["Ba", "8h", 0.1818, 0.6818, 0], ["Ge", "4b", 0, 0.5, 0.25], ["O", "4c", 0, 0, 0], ["O", "16l", 0.1348, 0.6348, 0.3424]], "relaxed_in": "r²SCAN", "starting_structure": "a calculated one from the Materials Project"}, "ground_state": {"method": "r²SCAN", "program": "dft", "energy_above_hull_meV_per_atom": 0, "magnetic_order": "none"}, "notes_on_the_results": {"notes": ["Those differ slightly, which adds to the error of any difference between the runs, and can by itself fail a check.", "With no atom moved, it would take 12.77 eV in a run without spin, and perhaps far less with spin. In the unrelaxed cell, electrons or holes crowd the bands, for which our own rough estimate has taken 0.63 eV off. Without such corrections, relaxing gains 4.13 eV.", "Relaxing moves the nearest atoms: 4 O by 0.15 Å inwards. That counts only the distance from the site, and the whole move is up to 0.73 Å. The distances that shorten by 0.4 Å or more, to under 3.6 Å, are 8 Ba–O from 2.97 to 2.57 Å and 2 O–O from 2.79 to 1.50 Å.", "The crystal's gap in r²SCAN is 3.64 eV, and the vacancy leaves no level deep in it, and no free electrons or holes. Its filled levels lie up to about 0.2 eV above the valence band.", "A learned potential (PET-OMat) gave DFT its first guess. It finds the crystal itself ready to distort, which may be its own error, so it didn't look for other minima, and one may be lower. Five further starting structures for DFT had a new bond or two between the vacancy's anions, or one anion moved into the empty site. One of the first kind gave the lowest form. Also relaxed: the same site from its first guess, 0.24 eV higher (its largest move is Ba's 0.34 Å); the same site from a starting structure with bonded anions, 0.41 eV higher (its largest move is O's 0.74 Å and its shortest new contact is O–O at 1.34 Å); the same site from a starting structure with bonded anions, 0.78 eV higher (its largest move is O's 0.82 Å, its shortest new contact is O–O at 1.51 Å and its highest filled level lies about 0.5 eV above the valence band)."]}, "run_times": {"this_property": ["The learned potential PET-OMat, relaxations of a supercell with a vacancy (71 atoms, 1 defect position): 61 s on 16 vCPUs (AMD EPYC).", "r²SCAN relaxation in a fixed cell, 12 runs (4 k-points): from 13 s (72 atoms, 5 steps) to 57 s (71 atoms, spin-polarised, 8 steps) on 16 vCPUs (AMD EPYC), summing to 7.0 min.", "r²SCAN single point, 16 runs (71 atoms): from 17 s to 35 s (both of those: 4 k-points, spin-polarised) on 16 vCPUs, summing to 6.5 min.", "r²SCAN single point, 3 runs: from 7 s (18 atoms, 16 k-points) to 34 s (71 atoms, 4 k-points) on 4 vCPUs (AMD EPYC), summing to 54 s.", "r²SCAN single point, 2 runs (71 atoms, 4 k-points, spin-polarised): 1.9 to 3.9 min each on 16 vCPUs (AMD EPYC).", "Together these used 5.5 vCPU-hours.", "Its runs, timed or not, include those on the perfect crystal, but not any shared ones behind its element's energy."]}}